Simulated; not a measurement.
{"formula": "Y2RhGa3", "space_group": "Cm", "property": "optical response and colour of a metal", "method": {"name": "r²SCAN", "program": "dft", "known_error": "In our tests on 21 metals, its reflectance near 633 nm missed the measured one by 4 percentage points in the median, but by 19 to 28 in copper, TiN and AuAl₂, and in an earlier test by 38 in VN."}, "notes": ["The spectrum is that of independent particles, without local fields or spin–orbit coupling. The free electrons' damping isn't calculated, but taken as 0.1 eV. The transitions between bands are smeared by 0.1 eV, and their lifetimes, which would smooth peaks and dips, are left out.", "A reflectance is a flat surface's at normal incidence, and the colour is that of its mirror reflection in daylight. They and ε are means over polarisations. The film is free-standing and has that mean ε, and the sunlight is AM1.5G. The sphere is far smaller than the wavelength, and a value for a range is a mean over photon energy.", "The lowest plasmon is taken as the first energy at which ε₁ rises through zero with an ε₂ under 2, or under 5 if that zero is sharp. The strongest peak of energy loss can lie far higher. Over 8 eV ε₁ often grazes zero, so the plasmon can be many eV wide, and another zero could have counted. Its energy hasn't been tested against measurement."], "values": {"unscreened_plasma_energy_of_free_electrons_eV": 3.82, "least_unscreened_plasma_energy_over_polarisations_eV": 3.31, "polarisation_of_plasmon_and_onset": "in the direction in which the crystal conducts best", "lowest_plasmon_eV": 14.14, "interband_onset_eV": null, "reflectance_percent": {"450 nm": 48, "550 nm": 49, "633 nm": 55, "650 nm": 56}, "permittivity_at_633_nm": {"ε1": -2.1, "ε2": 18}, "interband_ε2": {"0.5 eV": 48, "0.75 eV": 39, "1 eV": 38, "1.25 eV": 28, "1.5 eV": 22, "2 eV": 18, "3 eV": 13, "5 eV": 8.0}, "plasmonic_quality_−ε1/ε2_at_633_nm": 0.11, "colour_CIELAB": {"L*": 76, "a*": 4, "b*": 3, "C*": 4}, "sunlight_absorbed_by_an_opaque_piece_percent": 43, "daylight_through_a_10_nm_film_percent": 28, "width_of_hyperbolic_range_eV": 0.0, "absorption_of_a_small_sphere_in_water_um2_per_um3": {"400 to 700 nm": 17, "700 to 1350 nm": 5.3}, "mean_interband_ε2_from_800_to_2500_nm": 34}, "structure": {"cell": {"a": 10.394, "b": 4.277, "c": 7.095, "beta": 131.55}, "sites": [["Y", "2a", 0, 0, 0], ["Y", "2a", 0.094, 0, 0.6014], ["Rh", "2a", 0.3865, 0, 0.6016], ["Ga", "2a", 0.3807, 0, 0.2087], ["Ga", "2a", 0.7029, 0, 0.0015], ["Ga", "2a", 0.7162, 0, 0.4158]], "relaxed_in": "r²SCAN", "starting_structure": "a calculated one from the Alexandria database"}, "ground_state": {"method": "r²SCAN", "program": "dft", "energy_above_hull_meV_per_atom": 37, "magnetic_order": "none"}, "notes_on_the_results": {"notes": ["The free electrons' plasma energy is 3.82 eV (4.6 along b, 3.4 along c and 3.3 perpendicular to the bc plane). The plasmon is given for light polarised in the direction in which the crystal conducts best. That polarisation's ε₁ first rises through zero at 2.34 eV, but with an ε₂ of 12 that is too damped to count as a plasmon. The lowest zero that is sharp, or has little loss, is the plasmon at 14.14 eV.", "For light polarised in the direction in which the crystal conducts best, the ε₂ of the transitions between bands is already over 1 at 0.3 eV, the lowest energy that is looked at, so no onset is given. A clear window, in which it stays under 1 just above the plasmon, is looked for only where the plasmon lies under 5 eV.", "At 633 nm, by axis, ε is −4.6 + 14i along b, −3.3 + 18i at 3° from c and 1.7 + 23i nearly perpendicular to the bc plane.", "The absorption of a small sphere of it in water has no strong, clear peak between 0.5 and 5 eV, but rises to 64 μm² per μm³ by 5 eV. The sphere's plasmon needs ε₁ near −3.5 and a small ε₂.", "From 1.21 eV to 2.35 eV, ε₁ is negative for one polarisation and positive for another, and that is the widest of several such stretches. But to count as hyperbolic it has to be larger in size than ε₂ in both, and no such range is 0.05 eV wide. Within that stretch it comes nearest at 1.48 eV, where ε is −5.5 + 20i along b and 5.8 + 22i perpendicular to the bc plane."]}, "run_times": {"this_property": ["r²SCAN single point with independent-particle optics (6 atoms, 540 k-points, 270-point k-mesh for the optics, 90 bands, k·p interpolation between the k-points): 78 s on 4 vCPUs (AMD EPYC)."]}}